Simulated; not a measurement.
{"formula": "ScOF", "space_group": "P2_1/c", "property": "dielectric response", "method": {"name": "r²SCAN perturbation theory, at 0 K", "program": "dft", "known_error": "In our tests against measurements, in r²SCAN, electronic permittivities under 5, in transition metals' compounds, were typically 10% off (4 crystals), and static ones under 20 were 4% off (85, mostly measured at room temperature)."}, "notes": ["The indices and the reflectance, at normal incidence, hold well below the gap and above the vibrations, and the polarisability is by Clausius and Mossotti's relation. A single permittivity is a mean over directions, and the single index and the reflectance follow from the mean electronic permittivity. The principal indices are listed lowest first, and the birefringence is their spread.", "Tensors have x along a and y in the plane of a and b, and a Born tensor is that of the atom at its site's listed position, with a row for each direction of the field.", "The listed frequencies are harmonic, at Γ and transverse, with each degenerate set given once. Stability away from Γ wasn't calculated.", "The remaining notes are on the crystal's structure and ground state.", "The gap in r²SCAN is typically 20 to 30% too narrow, by our tests."], "structure": {"cell": {"a": 5.267, "b": 4.924, "c": 5.694, "beta": 91.53}, "sites": [["Sc", "4e", 0.2168, 0.0095, 0.3249], ["O", "4e", 0.0784, 0.2278, 0.5948], ["F", "4e", 0.4266, 0.7225, 0.1176]], "relaxed_in": "r²SCAN", "starting_structure": "a calculated one from the Materials Project"}, "values": {"static_permittivity": 12.5, "electronic_permittivity": 3.31, "ionic_permittivity": 9.2, "refractive_index": 1.82, "principal_refractive_indices": [1.742, 1.84, 1.871], "birefringence": 0.129, "reflectance_below_the_gap": 0.084, "electronic_polarisability_Å3_per_formula_unit": 3.83, "static_permittivity_tensor": [[10.2, 0, 0.4], [0, 12.2, 0], [0.4, 0, 15.0]], "electronic_permittivity_tensor": [[3.05, 0, -0.09], [0, 3.39, 0], [-0.09, 0, 3.48]], "born_charges_e": [{"site": "Sc", "mean": 3.71, "tensor": [[3.43, -0.03, -0.12], [0.02, 3.79, -0.36], [-0.17, -0.07, 3.9]]}, {"site": "O", "mean": -2.31, "tensor": [[-1.73, -0.41, 0.18], [-0.76, -2.49, -0.75], [0.13, -1.02, -2.7]]}, {"site": "F", "mean": -1.4, "tensor": [[-1.71, 0.39, -0.06], [0.3, -1.29, -0.42], [0.03, -0.4, -1.2]]}], "infrared_active_frequencies_cm-1": [138, 177, 215, 235, 265, 268, 300, 323, 340, 347, 433, 485, 485, 611, 662], "permittivity_that_each_adds": [0.45, 0.98, 2.59, 0.03, 0.16, 0.05, 0.06, 0.51, 1.75, 0.29, 0.03, 1.12, 0.72, 0.26, 0.2], "other_optical_frequencies_cm-1": [116, 156, 203, 208, 231, 242, 257, 280, 303, 320, 359, 401, 410, 421, 449, 497, 608, 759], "highest_polar_longitudinal_frequency_cm-1": 794}, "ground_state": {"method": "r²SCAN", "program": "dft", "energy_above_hull_meV_per_atom": 70, "magnetic_order": "none"}, "notes_on_the_results": {"notes": ["Of the 9.20 that the ions add to the mean permittivity, 2.59 comes from the vibration at 215 cm⁻¹ (kinetic energy 43% F, 33% Sc and 25% O), 1.75 from that at 340 cm⁻¹ (68% F and 29% Sc) and 1.12 from that at 485 cm⁻¹ (74% O and 20% Sc). The lowest vibration that adds 0.1 or more is at 138 cm⁻¹ (54% F, 36% O and 10% Sc), and adds 0.45. The polar vibrations' mean frequency, weighted by what each adds and taken over inverse squares, is 250 cm⁻¹.", "The lowest optical vibration's kinetic energy is 35% O, 33% F and 31% Sc, and the highest one's 93% O.", "The structure's symmetry forbids piezoelectricity.", "The remaining notes are on the crystal's structure and ground state.", "The crystal lies 70 meV per atom above another structure of this formula, one from the Materials Project in space group P2_1/c too but with its atoms arranged differently."]}, "run_times": {"this_property": ["r²SCAN DFPT Γ-point phonons, permittivity and Born charges with their ground state (12 atoms, 72 k-points, further k-points of its own for the field's response): 17 s on 16 vCPUs (AMD EPYC)."]}}